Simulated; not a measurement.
{"formula": "Rb2AgNbS4", "space_group": "Fddd", "property": "large polarons", "method": {"name": "r²SCAN+rVV10, by Fröhlich's model and Feynman's solution of it, from the band masses, the Born charges and the vibrations at Γ, with the response to a field in r²SCAN", "program": "dft", "known_error": "In our tests on six simple semiconductors and halides, the electrons' coupling lay within 20% of the value that follows from measurements in five (listed by Devreese, arXiv:cond-mat/0004497) and was half of it in CuCl (whose measured phonon we took from memory), and holes, edges of d or f bands and compounds of Pb, Bi or Po weren't tested."}, "notes": ["Masses are in electron masses, at the polar phonons' energy from each band edge, and α is the Fröhlich coupling. The model leaves out short-range forces, which can trap a carrier whatever its α.", "Here k is in the reciprocal vectors of the cell that is given.", "The remaining notes are on the crystal's structure and ground state.", "r²SCAN+rVV10 puts Cu's and Ag's filled d levels too high, so such a compound's gap is typically 0.6 to 1.1 eV too narrow, and can close."], "caution": "Some of these results are doubtful; see the notes after them.", "values": {"electron_frohlich_coupling": null, "electron_polaron_binding_meV": null, "electron_polaron_mass_m_e": null, "hole_frohlich_coupling": 3.85, "hole_polaron_binding_meV": 71, "hole_polaron_mass_m_e": 4.4, "mean_longitudinal_polar_phonon_meV": 17}, "structure": {"origin_choice": 2, "cell": {"a": 5.906, "b": 13.459, "c": 23.266}, "sites": [["Rb", "16g", 0.125, 0.125, 0.4443], ["Ag", "8a", 0.125, 0.125, 0.125], ["Nb", "8b", 0.125, 0.125, 0.625], ["S", "32h", 0.0917, 0.2737, 0.9322]], "relaxed_in": "r²SCAN+rVV10", "starting_structure": "a measured one from the Crystallography Open Database"}, "ground_state": {"method": "r²SCAN+rVV10", "program": "dft", "energy_above_hull_meV_per_atom": 0, "magnetic_order": "none"}, "notes_on_the_results": {"notes": ["ε∞ is 4.03 and ε₀ is 6.65, and 1/ε∞ − 1/ε₀, as a mean over directions, is 0.0985. The longitudinal polar modes that screen most lie between 6 and 55 meV. One mean stands for them only roughly.", "Electrons, at Γ: the conductivity mass is 4.1, and α uses ⟨√m⟩² = 4.9. Summed over the polar modes, α is 6.46, and with a mean phonon of 18 meV the length √(ħ/2mω) is 6.7 Å. The polaron is bound by 129 meV, and its mass is 110. With the band's anisotropy, the coupling is taken to add to the polaron's mass as α = 7.73 would in a round band. By direction and band, the masses run from about 2.8 to 26 or more, so one mass stands for them only roughly. The polaron's binding and mass are unsure, since so strongly coupled a carrier may well trap itself and hop, which a large polaron's model doesn't describe. None of these numbers for the electrons counts as a value, since in r²SCAN+rVV10 another valley at a point near k = (0.46, 0, 0), or a flat stretch of the band, lies within 0.05 eV of their edge, and the model leaves that out.", "Holes, at a point near k = (0.49, 0, 0): the conductivity mass is 1.5, and α uses ⟨√m⟩² = 1.7. Summed over the polar modes, α is 3.85, and with a mean phonon of 18 meV the length √(ħ/2mω) is 11.3 Å. The polaron is bound by 71.3 meV, and its mass is 4.4. With the band's anisotropy, the coupling is taken to add to the polaron's mass as α = 4.34 would in a round band. By direction and band, the masses run from about 0.83 to 4.1 or more, so one mass stands for them only roughly.", "The lowest vibration at Γ, at 15 cm⁻¹, is too near zero to tell whether the crystal would distort."]}, "run_times": {"this_property": ["r²SCAN+rVV10 finite-difference Γ-point phonons with their ground state (16 atoms, 40 k-points): 1.7 min on 16 vCPUs (Intel Xeon).", "r²SCAN DFPT permittivity and Born charges with their ground state (16 atoms, 40 k-points, further k-points of its own for the field's response): 16 s on 16 vCPUs (AMD EPYC).", "r²SCAN+rVV10 single point with band energies, 2 runs (16 atoms, 20 k-points): 10 s (bands at 99 k-points) and 15 s (bands at 56 k-points) on 16 vCPUs.", "r²SCAN+rVV10 single point with band energies, 3 runs (16 atoms, 20 k-points): from 13 s (bands at 1 k-point) to 23 s (bands at 14 k-points) on 4 vCPUs (Intel Xeon), summing to 58 s.", "Together these used 42 vCPU-minutes."]}}